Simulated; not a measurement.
{"formula": "AgMgIn4Se8", "space_group": "R3m", "property": "electric field gradients and quadrupole couplings", "method": {"name": "r²SCAN+rVV10", "program": "dft", "known_error": "In our tests on 74 crystals, 83 quadrupole couplings of various elements lay typically 10% from the measured ones, and within 25% four times in five, though small ones can be far off."}, "notes": ["The gradients are for atoms at rest. Vzz is the tensor's principal value of largest size. A coupling is the size of eQVzz/h, for the isotope's tabulated quadrupole moment Q (Stone, IAEA, INDC(NDS)-0833, 2021). A site's number counts its element's sites in the structure's order.", "Spin–orbit coupling is left out, which can move the gradients at and beside In. In our tests it moved some heavy elements' by next to nothing, and Bi's in Bi₂Se₃ by over half."], "caution": "Some of these results are doubtful; see the notes after them.", "values": {"sites": {"Ag": {"Vzz_1e21_V_per_m2": 0.52, "asymmetry": 0.0}, "Mg": {"Vzz_1e21_V_per_m2": -0.05, "asymmetry": 0.0, "isotope": "25Mg", "quadrupole_coupling_size_MHz": 0.218, "highest_NQR_line_MHz": 0.065}, "In1": {"Vzz_1e21_V_per_m2": 3.05, "asymmetry": 0.0, "Vzz_axis": "along c (towards a neighbouring Se)", "isotope": "115In", "quadrupole_coupling_size_MHz": 56.9, "highest_NQR_line_MHz": 9.49}, "In2": {"Vzz_1e21_V_per_m2": 1.92, "asymmetry": 0.15, "Vzz_axis": "towards a neighbouring Se", "isotope": "115In", "quadrupole_coupling_size_MHz": 35.8, "highest_NQR_line_MHz": 5.95}, "Se1": {"Vzz_1e21_V_per_m2": 3.35, "asymmetry": 0.0}, "Se2": {"Vzz_1e21_V_per_m2": 14.3, "asymmetry": 0.0}, "Se3": {"Vzz_1e21_V_per_m2": 18.8, "asymmetry": 0.74}, "Se4": {"Vzz_1e21_V_per_m2": -14.0, "asymmetry": 0.27}}}, "structure": {"cell": {"a": 7.985, "c": 19.447}, "sites": [["Ag", "3a", 0, 0, 0], ["Mg", "3a", 0, 0, 0.3784], ["In", "3a", 0, 0, 0.7612], ["In", "9b", 0.1605, 0.8395, 0.2163], ["Se", "3a", 0, 0, 0.1347], ["Se", "3a", 0, 0, 0.6249], ["Se", "9b", 0.1529, 0.8471, 0.467], ["Se", "9b", 0.1776, 0.8224, 0.964]], "relaxed_in": "r²SCAN+rVV10", "starting_structure": "a calculated one from the Alexandria database"}, "ground_state": {"method": "r²SCAN+rVV10", "program": "dft", "energy_above_hull_meV_per_atom": 51, "magnetic_order": "none"}, "notes_on_the_results": {"notes": ["By Löwdin's projections, In1's p orbital along the axis of Vzz holds 0.49 electrons, and the two across it 0.51 each on average; In2's p orbital along the axis of Vzz holds 0.53 electrons, and the two across it 0.55 each on average. These counts move charge from anions to cations, so they compare only between sites with like neighbours, and to about 0.03 electron. In our tests an imbalance of under 0.2 electron followed the gradient poorly.", "At Ag, Mg, Se1, Se2, Se3 and Se4, a coarser mesh of k-points may change the gradient by up to a quarter, or by 0.04 × 10²¹ V/m² where it is small."]}, "run_times": {"this_property": ["r²SCAN+rVV10 single point with electric field gradients, 2 runs (14 atoms): 26 s (7×7×7 k-mesh) and 31 s (8×8×8 k-mesh) on 16 vCPUs (AMD EPYC).", "r²SCAN+rVV10 single point (14 atoms, 7×7×7 k-mesh): 49 s on 16 vCPUs (AMD EPYC).", "Together these used 28 vCPU-minutes."]}}